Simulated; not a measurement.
{"material": "amorphous B₀.₈Al₀.₂O₁.₅ on Si", "family": "amorphous insulators on silicon, germanium and other cubic channels", "design": {"channel": "Si", "host": "B", "guest": "Al", "share": 0.2, "nitrogen": 0}, "what": "one periodic stack of amorphous B₀.₈Al₀.₂O₁.₅ and Si(001), with two interfaces", "formula": "Al12B48O106Si88", "method": "A stack is periodic, with two abrupt interfaces on Si(001), and has no native oxide, interlayer, hydrogen or fixed charge. The insulator has just enough extra anions to take the electrons of the faces' cut bonds. The insulator was melted and quenched between the faces by the learned potential PET-MAD, with every mass set to 25 u, under restraints that keep the channel whole, its back bonds free of anions, the anions apart and the film unpolarised. Then r²SCAN relaxed it for up to about eight steps at one k-point, with the channel's inner planes held, and lined up the two sides by the potentials at their atoms. The insulator's edges are medians over 6 cells of the glass alone, which PET-MAD quenched and r²SCAN relaxed. They are from PBE0 with 1/ε∞ of exact exchange, in one snapshot of PET-MAD's zero-point and 300 K vibrations. The channel's edges are HSE06's at r²SCAN's lattice, with the valence edge raised as spin–orbit coupling raises r²SCAN's. The code is our DFT code, but for the channel's lattice and spin–orbit shift and the glass's ε∞, which are VASP's.", "check_against_measurements": {"summary": "This method failed its check, against internal photoemission from one group on 12 channels and photoemission from seven groups on silicon. Between channels, a change in the insulator's conduction edge over the channel's valence edge was 0.68 eV off (root mean square), where 0.5 was allowed and predicting no change gives 0.70. A change of insulator was 0.69 eV off for electrons, against 0.64, and 0.87 for holes, against 0.92. Without silica, both were about twice as far off as predicting no change. Against internal photoemission, the conduction edges of insulators other than silica lay 0.5 eV too low on silicon, on average, and 0.5 eV too high on germanium. Barriers for holes were 0.7 eV too high on average, and Al₂O₃'s and HfO₂'s on silicon 0.9 to 2.3 eV too high. Nine of the alloy channels weren't compared, SiGe among them. The channel's gap, which the barrier for electrons subtracts, is unchecked, as are the density, the permittivity and the bonds.", "properties": {}}, "caveats": ["The potential feels no long-range field, and it sets where the ions near the interface end up, and so the interface's dipole. Melting eight pairs again in r²SCAN moved their mean barriers by up to 0.7 eV, and the standard errors leave that out.", "A stack has a gap if r²SCAN gives it over 0.3 eV at its one k-point. The others are averaged in, and the mean is unsound if they are the majority.", "By our own rule, a cell is partly crystallised if its cations' strongest Bragg peak is over half a perfect crystal's. Glassy ones have 0.15 to 0.4 of it, and some lie between.", "The hybrid's gaps of these glasses can miss those of real films by about 2 eV either way. Silica's is 9.9 eV against a measured 8.9 (Afanas'ev and Stesmans, 2000)."], "this_stack": {"electron_barrier_ev": 3.271, "hole_barrier_ev": 4.929, "r2scan_gap_at_one_k_point_ev": 1.176}, "mean_of_all_stacks": {"electron_barrier_ev": 2.571, "hole_barrier_ev": 5.628, "percent_with_a_gap": 90.0}, "partly_crystallised": false, "strongest_bragg_peak_of_the_cations": 0.167, "mean_atom_of_the_channel_faces": {"bonds_to_insulator_anions": 2.0, "bonds_to_insulator_cations": 0.0, "bonds_along_the_face": 0.0, "share_with_under_four_bonds": 0.0}, "largest_force_left_ev_angstrom": 0.081, "quench_ps": 14.1, "structure_from_learned_potential": {"lattice_angstrom": [[10.88, 0.0, 0.0], [0.0, 10.88, 0.0], [0.0, 0.0, 36.158]], "sites_fractional": [["Si", 0.9808, 0.9708, 0.3767], ["Si", 0.2909, 0.2766, 0.3803], ["Si", 0.0247, 0.518, 0.3777], ["Si", 0.2281, 0.7247, 0.3769], ["Si", 0.5215, 0.0239, 0.3756], ["Si", 0.7281, 0.2254, 0.3757], ["Si", 0.4908, 0.482, 0.3718], ["Si", 0.777, 0.7658, 0.3772], ["Si", 0.134, 0.3727, 0.3423], ["Si", 0.3801, 0.1307, 0.339], ["Si", 0.1246, 0.8693, 0.339], ["Si", 0.3725, 0.6232, 0.3382], ["Si", 0.6273, 0.3673, 0.3365], ["Si", 0.8757, 0.119, 0.3402], ["Si", 0.629, 0.8738, 0.3407], ["Si", 0.8812, 0.6232, 0.3395], ["Si", 0.0024, 0.2498, 0.3036], ["Si", 0.2506, 0.0009, 0.3027], ["Si", 0.0001, 0.749, 0.3004], ["Si", 0.2487, 0.4975, 0.301], ["Si", 0.4996, 0.2494, 0.2992], ["Si", 0.7503, 0.9986, 0.3012], ["Si", 0.5005, 0.7513, 0.3022], ["Si", 0.7524, 0.5002, 0.3017], ["Si", 0.125, 0.125, 0.2633], ["Si", 0.375, 0.375, 0.2633], ["Si", 0.125, 0.625, 0.2633], ["Si", 0.375, 0.875, 0.2633], ["Si", 0.625, 0.125, 0.2633], ["Si", 0.875, 0.375, 0.2633], ["Si", 0.625, 0.625, 0.2633], ["Si", 0.875, 0.875, 0.2633], ["Si", 0.0, 0.0, 0.2257], ["Si", 0.25, 0.25, 0.2257], ["Si", 0.0, 0.5, 0.2257], ["Si", 0.25, 0.75, 0.2257], ["Si", 0.5, 0.0, 0.2257], ["Si", 0.75, 0.25, 0.2257], ["Si", 0.5, 0.5, 0.2257], ["Si", 0.75, 0.75, 0.2257], ["Si", 0.125, 0.375, 0.1881], ["Si", 0.375, 0.125, 0.1881], ["Si", 0.125, 0.875, 0.1881], ["Si", 0.375, 0.625, 0.1881], ["Si", 0.625, 0.375, 0.1881], ["Si", 0.875, 0.125, 0.1881], ["Si", 0.625, 0.875, 0.1881], ["Si", 0.875, 0.625, 0.1881], ["Si", 0.0, 0.25, 0.1504], ["Si", 0.25, 0.0, 0.1504], ["Si", 0.0, 0.75, 0.1504], ["Si", 0.25, 0.5, 0.1504], ["Si", 0.5, 0.25, 0.1504], ["Si", 0.75, 0.0, 0.1504], ["Si", 0.5, 0.75, 0.1504], ["Si", 0.75, 0.5, 0.1504], ["Si", 0.125, 0.125, 0.1128], ["Si", 0.375, 0.375, 0.1128], ["Si", 0.125, 0.625, 0.1128], ["Si", 0.375, 0.875, 0.1128], ["Si", 0.625, 0.125, 0.1128], ["Si", 0.875, 0.375, 0.1128], ["Si", 0.625, 0.625, 0.1128], ["Si", 0.875, 0.875, 0.1128], ["Si", 0.0086, 0.9933, 0.076], ["Si", 0.2526, 0.2456, 0.0765], ["Si", 0.0002, 0.4993, 0.0758], ["Si", 0.2486, 0.7529, 0.0751], ["Si", 0.5004, 0.0029, 0.0735], ["Si", 0.7489, 0.2491, 0.0747], ["Si", 0.5033, 0.4969, 0.076], ["Si", 0.7497, 0.7526, 0.075], ["Si", 0.1245, 0.3686, 0.041], ["Si", 0.3774, 0.1318, 0.0358], ["Si", 0.1368, 0.8798, 0.0343], ["Si", 0.3719, 0.6217, 0.0409], ["Si", 0.628, 0.3759, 0.0363], ["Si", 0.8782, 0.1162, 0.0417], ["Si", 0.6271, 0.8805, 0.0357], ["Si", 0.8801, 0.6263, 0.0388], ["Si", 0.0161, 0.2245, 0.0059], ["Si", 0.2371, 0.0354, 0.9949], ["Si", 0.9892, 0.7657, 0.0017], ["Si", 0.2626, 0.4782, 0.0055], ["Si", 0.4759, 0.2827, 0.999], ["Si", 0.7885, 0.9762, 0.0006], ["Si", 0.5134, 0.7277, 0.0052], ["Si", 0.7335, 0.5274, 0.0017], ["O", 0.9684, 0.3159, 0.5263], ["O", 0.7441, 0.8429, 0.8879], ["O", 0.1256, 0.6232, 0.3916], ["O", 0.7625, 0.8872, 0.6428], ["O", 0.172, 0.5365, 0.9748], ["B", 0.9541, 0.1069, 0.8789], ["O", 0.7763, 0.1032, 0.7535], ["O", 0.5774, 0.501, 0.8299], ["O", 0.7904, 0.6385, 0.7766], ["O", 0.1193, 0.1282, 0.9896], ["B", 0.7384, 0.9953, 0.6581], ["O", 0.0987, 0.0525, 0.7484], ["O", 0.9567, 0.4476, 0.4118], ["B", 0.0788, 0.021, 0.4488], ["B", 0.9719, 0.1502, 0.8127], ["O", 0.2901, 0.194, 0.6659], ["O", 0.3893, 0.6404, 0.4845], ["O", 0.436, 0.9629, 0.4082], ["O", 0.7603, 0.4994, 0.6219], ["B", 0.4316, 0.4282, 0.7083], ["O", 0.4285, 0.0809, 0.8243], ["Al", 0.2401, 0.933, 0.533], ["O", 0.8868, 0.5073, 0.8203], ["O", 0.5291, 0.2307, 0.9609], ["B", 0.1072, 0.9397, 0.8887], ["Al", 0.8886, 0.7727, 0.7918], ["O", 0.993, 0.991, 0.8829], ["O", 0.5931, 0.6248, 0.4621], ["O", 0.6228, 0.6283, 0.0002], ["B", 0.4858, 0.4577, 0.577], ["B", 0.0923, 0.363, 0.8925], ["B", 0.2948, 0.3543, 0.594], ["O", 0.2783, 0.8164, 0.5032], ["B", 0.2949, 0.0521, 0.916], ["B", 0.0048, 0.0148, 0.5099], ["O", 0.5963, 0.29, 0.7678], ["B", 0.5581, 0.253, 0.7346], ["O", 0.5842, 0.649, 0.9224], ["O", 0.8915, 0.1536, 0.9137], ["O", 0.3569, 0.247, 0.6041], ["O", 0.4816, 0.2209, 0.5279], ["B", 0.6738, 0.6416, 0.7572], ["O", 0.1133, 0.8174, 0.8921], ["B", 0.391, 0.1478, 0.5115], ["B", 0.7178, 0.0975, 0.7205], ["B", 0.2693, 0.1562, 0.4524], ["B", 0.5327, 0.2441, 0.5605], ["O", 0.4806, 0.1258, 0.6422], ["Al", 0.6355, 0.376, 0.854], ["O", 0.3924, 0.3846, 0.3901], ["O", 0.876, 0.7717, 0.8392], ["O", 0.1752, 0.6323, 0.4853], ["B", 0.1071, 0.1764, 0.7579], ["O", 0.8778, 0.8697, 0.39], ["B", 0.2526, 0.4001, 0.8417], ["O", 0.1939, 0.6384, 0.9192], ["O", 0.7277, 0.7041, 0.4158], ["O", 0.9847, 0.5372, 0.6117], ["O", 0.8444, 0.2114, 0.5695], ["O", 0.0312, 0.4781, 0.4864], ["O", 0.903, 0.052, 0.8037], ["O", 0.9368, 0.2662, 0.9688], ["O", 0.0487, 0.2145, 0.7906], ["Al", 0.718, 0.5664, 0.9187], ["O", 0.2191, 0.5098, 0.8256], ["O", 0.0872, 0.9763, 0.5345], ["O", 0.5246, 0.2833, 0.8761], ["B", 0.9688, 0.3735, 0.4927], ["O", 0.1868, 0.0683, 0.4631], ["B", 0.2811, 0.596, 0.8059], ["B", 0.7701, 0.1015, 0.9283], ["B", 0.5929, 0.5996, 0.696], ["O", 0.531, 0.5, 0.7112], ["O", 0.5901, 0.1441, 0.5822], ["B", 0.278, 0.7006, 0.4918], ["B", 0.2383, 0.758, 0.5918], ["O", 0.7744, 0.5054, 0.9597], ["O", 0.2927, 0.0187, 0.9529], ["O", 0.5684, 0.6349, 0.7772], ["O", 0.2654, 0.861, 0.5783], ["Al", 0.4119, 0.7805, 0.8431], ["O", 0.9001, 0.3241, 0.4641], ["B", 0.8726, 0.5168, 0.6158], ["B", 0.1368, 0.6306, 0.952], ["O", 0.1799, 0.3812, 0.6035], ["O", 0.2011, 0.3605, 0.8747], ["O", 0.5851, 0.6337, 0.6612], ["B", 0.5231, 0.5829, 0.8087], ["B", 0.4845, 0.6879, 0.4661], ["Al", 0.1289, 0.5244, 0.589], ["O", 0.5768, 0.5551, 0.401], ["B", 0.1526, 0.754, 0.7698], ["O", 0.4462, 0.3009, 0.7211], ["O", 0.2089, 0.6573, 0.6065], ["O", 0.0483, 0.7116, 0.9635], ["O", 0.3406, 0.0557, 0.5301], ["B", 0.6981, 0.3301, 0.7867], ["O", 0.7215, 0.7368, 0.5978], ["B", 0.6195, 0.8359, 0.8821], ["B", 0.8209, 0.7585, 0.8712], ["O", 0.9185, 0.1028, 0.5181], ["B", 0.2124, 0.738, 0.8965], ["O", 0.4595, 0.7647, 0.9649], ["O", 0.4811, 0.8, 0.4474], ["Al", 0.4034, 0.2048, 0.8514], ["B", 0.4034, 0.8505, 0.4227], ["B", 0.5785, 0.1253, 0.6208], ["B", 0.9707, 0.2356, 0.9344], ["B", 0.6349, 0.6279, 0.4264], ["B", 0.1072, 0.5547, 0.5065], ["Al", 0.7557, 0.0918, 0.583], ["O", 0.7739, 0.9383, 0.5785], ["O", 0.2942, 0.0421, 0.7738], ["O", 0.4038, 0.6288, 0.8192], ["O", 0.2977, 0.7903, 0.412], ["O", 0.8838, 0.866, 0.9896], ["O", 0.1115, 0.5554, 0.5434], ["B", 0.8338, 0.0117, 0.774], ["B", 0.9127, 0.2093, 0.538], ["B", 0.8859, 0.3585, 0.4282], ["O", 0.0551, 0.0263, 0.4117], ["B", 0.3676, 0.1896, 0.6376], ["O", 0.7941, 0.2991, 0.4093], ["B", 0.1967, 0.9793, 0.7578], ["O", 0.3166, 0.4417, 0.6965], ["B", 0.7524, 0.8518, 0.6049], ["O", 0.3676, 0.3842, 0.9891], ["O", 0.0354, 0.7383, 0.7795], ["O", 0.5455, 0.8618, 0.9131], ["B", 0.8186, 0.5172, 0.7902], ["O", 0.3625, 0.1867, 0.4758], ["O", 0.2386, 0.6629, 0.7782], ["O", 0.3861, 0.1259, 0.901], ["O", 0.1675, 0.2581, 0.7372], ["O", 0.7629, 0.4265, 0.7703], ["O", 0.7371, 0.4427, 0.8863], ["O", 0.5631, 0.3558, 0.5736], ["O", 0.3216, 0.752, 0.8811], ["O", 0.6246, 0.1247, 0.3909], ["O", 0.6974, 0.0927, 0.6329], ["O", 0.3369, 0.3249, 0.8274], ["O", 0.6178, 0.1703, 0.7128], ["Al", 0.5332, 0.1868, 0.9156], ["O", 0.1966, 0.8563, 0.7523], ["O", 0.2526, 0.2155, 0.4192], ["O", 0.7586, 0.0186, 0.6939], ["Al", 0.8804, 0.5057, 0.8673], ["O", 0.9649, 0.184, 0.8507], ["O", 0.9987, 0.9727, 0.4732], ["Al", 0.2763, 0.2856, 0.7044], ["O", 0.0033, 0.4461, 0.8898], ["O", 0.6751, 0.6558, 0.7205], ["B", 0.3592, 0.0005, 0.8044], ["O", 0.835, 0.6466, 0.8911], ["O", 0.8154, 0.8919, 0.7691], ["O", 0.6755, 0.12, 0.9069], ["O", 0.3604, 0.4391, 0.5736], ["O", 0.0769, 0.2645, 0.9176], ["Al", 0.6416, 0.616, 0.6169], ["O", 0.3441, 0.883, 0.8147], ["O", 0.2055, 0.0181, 0.8919], ["O", 0.5686, 0.7978, 0.8505], ["O", 0.7719, 0.0501, 0.9618], ["O", 0.7183, 0.2934, 0.8216], ["B", 0.5289, 0.7557, 0.9328], ["O", 0.5302, 0.5658, 0.5869]]}, "structure_after_r2scan": {"lattice_angstrom": [[10.88, 0.0, 0.0], [0.0, 10.88, 0.0], [0.0, 0.0, 36.158]], "sites_fractional": [["Si", 0.9718, 0.9692, 0.3746], ["Si", 0.2849, 0.2756, 0.3768], ["Si", 0.0213, 0.518, 0.3766], ["Si", 0.2252, 0.7232, 0.3757], ["Si", 0.5184, 0.0248, 0.3737], ["Si", 0.7249, 0.2243, 0.3741], ["Si", 0.4848, 0.481, 0.3724], ["Si", 0.7697, 0.7647, 0.3755], ["Si", 0.1294, 0.3731, 0.341], ["Si", 0.378, 0.1307, 0.3374], ["Si", 0.122, 0.8698, 0.339], ["Si", 0.3706, 0.6222, 0.338], ["Si", 0.6243, 0.3699, 0.337], ["Si", 0.8715, 0.1188, 0.3388], ["Si", 0.6249, 0.8737, 0.3396], ["Si", 0.8778, 0.6228, 0.339], ["Si", 0.0002, 0.2489, 0.3026], ["Si", 0.249, 0.9995, 0.302], ["Si", 0.9991, 0.7482, 0.3002], ["Si", 0.2475, 0.497, 0.3005], ["Si", 0.4999, 0.2505, 0.2988], ["Si", 0.7479, 0.9972, 0.3003], ["Si", 0.4984, 0.7497, 0.3016], ["Si", 0.7509, 0.4992, 0.3013], ["Si", 0.125, 0.125, 0.2633], ["Si", 0.375, 0.375, 0.2633], ["Si", 0.125, 0.625, 0.2633], ["Si", 0.375, 0.875, 0.2633], ["Si", 0.625, 0.125, 0.2633], ["Si", 0.875, 0.375, 0.2633], ["Si", 0.625, 0.625, 0.2633], ["Si", 0.875, 0.875, 0.2633], ["Si", 0.0, 0.0, 0.2257], ["Si", 0.25, 0.25, 0.2257], ["Si", 0.0, 0.5, 0.2257], ["Si", 0.25, 0.75, 0.2257], ["Si", 0.5, 0.0, 0.2257], ["Si", 0.75, 0.25, 0.2257], ["Si", 0.5, 0.5, 0.2257], ["Si", 0.75, 0.75, 0.2257], ["Si", 0.125, 0.375, 0.1881], ["Si", 0.375, 0.125, 0.1881], ["Si", 0.125, 0.875, 0.1881], ["Si", 0.375, 0.625, 0.1881], ["Si", 0.625, 0.375, 0.1881], ["Si", 0.875, 0.125, 0.1881], ["Si", 0.625, 0.875, 0.1881], ["Si", 0.875, 0.625, 0.1881], ["Si", 0.0, 0.25, 0.1504], ["Si", 0.25, 0.0, 0.1504], ["Si", 0.0, 0.75, 0.1504], ["Si", 0.25, 0.5, 0.1504], ["Si", 0.5, 0.25, 0.1504], ["Si", 0.75, 0.0, 0.1504], ["Si", 0.5, 0.75, 0.1504], ["Si", 0.75, 0.5, 0.1504], ["Si", 0.125, 0.125, 0.1128], ["Si", 0.375, 0.375, 0.1128], ["Si", 0.125, 0.625, 0.1128], ["Si", 0.375, 0.875, 0.1128], ["Si", 0.625, 0.125, 0.1128], ["Si", 0.875, 0.375, 0.1128], ["Si", 0.625, 0.625, 0.1128], ["Si", 0.875, 0.875, 0.1128], ["Si", 0.0051, 0.9966, 0.076], ["Si", 0.2488, 0.2495, 0.0759], ["Si", 0.9986, 0.5014, 0.0753], ["Si", 0.2481, 0.7531, 0.0751], ["Si", 0.4997, 0.0034, 0.0737], ["Si", 0.7476, 0.2504, 0.0747], ["Si", 0.5021, 0.4988, 0.0758], ["Si", 0.7494, 0.7526, 0.0746], ["Si", 0.1223, 0.3744, 0.0389], ["Si", 0.3749, 0.1328, 0.0364], ["Si", 0.1321, 0.8809, 0.0353], ["Si", 0.3713, 0.6237, 0.0401], ["Si", 0.6275, 0.3785, 0.0361], ["Si", 0.8752, 0.1185, 0.0403], ["Si", 0.6264, 0.881, 0.0353], ["Si", 0.8783, 0.6275, 0.0373], ["Si", 0.0146, 0.2264, 0.0049], ["Si", 0.2306, 0.0354, 0.9978], ["Si", 0.9876, 0.7696, 0.0012], ["Si", 0.2644, 0.4823, 0.0034], ["Si", 0.4738, 0.2844, 0.0004], ["Si", 0.7858, 0.9762, 0.9996], ["Si", 0.5143, 0.7282, 0.0044], ["Si", 0.7319, 0.5281, 0.9999], ["O", 0.9222, 0.3337, 0.5279], ["O", 0.7287, 0.838, 0.8838], ["O", 0.1224, 0.6224, 0.3908], ["O", 0.6836, 0.9052, 0.6379], ["O", 0.1914, 0.5422, 0.9686], ["B", 0.9174, 0.1191, 0.876], ["O", 0.7002, 0.0946, 0.7526], ["O", 0.553, 0.5239, 0.8325], ["O", 0.7458, 0.6358, 0.7726], ["O", 0.1179, 0.1318, 0.9879], ["B", 0.6636, 0.0115, 0.6547], ["O", 0.0467, 0.0756, 0.746], ["O", 0.9532, 0.45, 0.4115], ["B", 0.052, 0.0407, 0.4475], ["B", 0.9052, 0.1618, 0.8093], ["O", 0.2156, 0.2215, 0.6632], ["O", 0.3963, 0.6709, 0.4946], ["O", 0.4278, 0.9631, 0.4049], ["O", 0.6884, 0.5236, 0.613], ["B", 0.375, 0.439, 0.7056], ["O", 0.348, 0.1063, 0.8355], ["Al", 0.21, 0.9458, 0.5284], ["O", 0.8452, 0.5, 0.8147], ["O", 0.5313, 0.232, 0.9627], ["B", 0.0805, 0.9636, 0.8918], ["Al", 0.8469, 0.7676, 0.7864], ["O", 0.9736, 0.0101, 0.8768], ["O", 0.5852, 0.6416, 0.4633], ["O", 0.6231, 0.6303, 0.9964], ["B", 0.4049, 0.4862, 0.5756], ["B", 0.0769, 0.3598, 0.8849], ["B", 0.2156, 0.3805, 0.5918], ["O", 0.2337, 0.8183, 0.5016], ["B", 0.2722, 0.0633, 0.9219], ["B", 0.9716, 0.0459, 0.5093], ["O", 0.5345, 0.3016, 0.7639], ["B", 0.4882, 0.2566, 0.7329], ["O", 0.5773, 0.649, 0.9197], ["O", 0.8694, 0.1609, 0.9127], ["O", 0.2772, 0.2721, 0.6011], ["O", 0.4268, 0.2513, 0.5254], ["B", 0.6282, 0.6384, 0.754], ["O", 0.0884, 0.8413, 0.8963], ["B", 0.3616, 0.1577, 0.5073], ["B", 0.6418, 0.0942, 0.7196], ["B", 0.2514, 0.1561, 0.4479], ["B", 0.4672, 0.2754, 0.559], ["O", 0.4067, 0.155, 0.6393], ["Al", 0.5978, 0.3874, 0.8546], ["O", 0.3855, 0.3811, 0.389], ["O", 0.8532, 0.7658, 0.8338], ["O", 0.195, 0.6048, 0.4915], ["B", 0.0421, 0.1995, 0.7554], ["O", 0.8707, 0.8675, 0.3889], ["B", 0.244, 0.4163, 0.8372], ["O", 0.2023, 0.6692, 0.9174], ["O", 0.7136, 0.7029, 0.4132], ["O", 0.9115, 0.5748, 0.6067], ["O", 0.7718, 0.2386, 0.5661], ["O", 0.0392, 0.4619, 0.4873], ["O", 0.8426, 0.0598, 0.8], ["O", 0.9353, 0.2677, 0.9672], ["O", 0.9735, 0.2334, 0.7863], ["Al", 0.7092, 0.5637, 0.9171], ["O", 0.1929, 0.5221, 0.8241], ["O", 0.0618, 0.003, 0.5305], ["O", 0.4914, 0.3009, 0.8809], ["B", 0.9495, 0.3788, 0.4934], ["O", 0.1639, 0.0779, 0.4615], ["B", 0.2509, 0.6189, 0.8079], ["B", 0.7477, 0.1051, 0.9282], ["B", 0.5409, 0.6054, 0.6925], ["O", 0.4805, 0.5017, 0.706], ["O", 0.5221, 0.1758, 0.581], ["B", 0.2718, 0.703, 0.4964], ["B", 0.1844, 0.781, 0.5897], ["O", 0.771, 0.5035, 0.9573], ["O", 0.2857, 0.0083, 0.9558], ["O", 0.525, 0.63, 0.7747], ["O", 0.2254, 0.877, 0.5751], ["Al", 0.3924, 0.8109, 0.8376], ["O", 0.8828, 0.3343, 0.464], ["B", 0.8004, 0.5476, 0.6087], ["B", 0.1477, 0.6433, 0.9504], ["O", 0.103, 0.4122, 0.6024], ["O", 0.1923, 0.3469, 0.8677], ["O", 0.5285, 0.6485, 0.6587], ["B", 0.491, 0.5941, 0.8097], ["B", 0.481, 0.7086, 0.4702], ["Al", 0.0595, 0.5577, 0.5866], ["O", 0.5587, 0.5505, 0.4053], ["B", 0.105, 0.7684, 0.7709], ["O", 0.3799, 0.3111, 0.7188], ["O", 0.1414, 0.6871, 0.6056], ["O", 0.0541, 0.713, 0.9644], ["O", 0.3197, 0.0614, 0.526], ["B", 0.6356, 0.3361, 0.7839], ["O", 0.6412, 0.7611, 0.5916], ["B", 0.6034, 0.8373, 0.8786], ["B", 0.8036, 0.7533, 0.8669], ["O", 0.8789, 0.1172, 0.5241], ["B", 0.1953, 0.7714, 0.8952], ["O", 0.4592, 0.7659, 0.964], ["O", 0.4689, 0.8154, 0.4496], ["Al", 0.3508, 0.2393, 0.8602], ["B", 0.3963, 0.8544, 0.4218], ["B", 0.5069, 0.1518, 0.619], ["B", 0.9552, 0.2402, 0.9319], ["B", 0.6209, 0.6322, 0.427], ["B", 0.0945, 0.5541, 0.5077], ["Al", 0.6841, 0.1186, 0.5798], ["O", 0.6959, 0.965, 0.5743], ["O", 0.2098, 0.0692, 0.7867], ["O", 0.3744, 0.648, 0.8198], ["O", 0.2963, 0.7858, 0.411], ["O", 0.8834, 0.8691, 0.9867], ["O", 0.05, 0.5891, 0.5407], ["B", 0.773, 0.0107, 0.7717], ["B", 0.8593, 0.2301, 0.5388], ["B", 0.8792, 0.3622, 0.4271], ["O", 0.0384, 0.0286, 0.4104], ["B", 0.2921, 0.2168, 0.6347], ["O", 0.7945, 0.2972, 0.4072], ["B", 0.1327, 0.0046, 0.7637], ["O", 0.2604, 0.462, 0.6947], ["B", 0.6732, 0.8753, 0.5995], ["O", 0.3675, 0.3851, 0.9879], ["O", 0.9898, 0.7276, 0.7708], ["O", 0.5319, 0.8596, 0.91], ["B", 0.7713, 0.5134, 0.7864], ["O", 0.3485, 0.1837, 0.4701], ["O", 0.2022, 0.696, 0.7837], ["O", 0.3572, 0.1455, 0.908], ["O", 0.1007, 0.285, 0.7354], ["O", 0.7076, 0.4264, 0.767], ["O", 0.7195, 0.4398, 0.8835], ["O", 0.4852, 0.3866, 0.5741], ["O", 0.2865, 0.8011, 0.8725], ["O", 0.6216, 0.1241, 0.3898], ["O", 0.6243, 0.1137, 0.6312], ["O", 0.3448, 0.361, 0.8258], ["O", 0.5374, 0.1624, 0.7131], ["Al", 0.5133, 0.194, 0.9175], ["O", 0.1378, 0.882, 0.7583], ["O", 0.235, 0.2102, 0.4143], ["O", 0.6868, 0.0269, 0.6908], ["Al", 0.8582, 0.5004, 0.8617], ["O", 0.902, 0.1934, 0.8472], ["O", 0.9593, 0.0213, 0.4716], ["Al", 0.21, 0.309, 0.7026], ["O", 0.9973, 0.4467, 0.8765], ["O", 0.6261, 0.6545, 0.7173], ["B", 0.3064, 0.0286, 0.8093], ["O", 0.822, 0.6417, 0.8865], ["O", 0.7706, 0.8898, 0.766], ["O", 0.6536, 0.1238, 0.9063], ["O", 0.2808, 0.4642, 0.5705], ["O", 0.0541, 0.2721, 0.9116], ["Al", 0.568, 0.6393, 0.6126], ["O", 0.3521, 0.9147, 0.8045], ["O", 0.1708, 0.0454, 0.9003], ["O", 0.5493, 0.8106, 0.8462], ["O", 0.7573, 0.048, 0.9604], ["O", 0.653, 0.2981, 0.8185], ["B", 0.523, 0.7553, 0.9312], ["O", 0.4449, 0.5957, 0.5859]]}, "definitions": "The barrier for holes is the channel's valence edge less the insulator's, and that for electrons is the insulator's conduction edge less the channel's. By our own rule, the glass's valence edge passes over one filled level for every 20 anions, which in oxides usually puts it 0.2 to 0.7 eV under the highest, and with nitrogen can put it further. Its conduction edge passes over up to as many empty levels that are spread over fewer than ten atoms.", "run_times": ["r²SCAN and HSE06 on the channel's crystal in our DFT code (8 atoms): 26 s on 16 vCPUs (Intel Xeon).", "melt, quench and vibrations of the glass with PET-MAD, 6 runs (125 atoms): 2,141 to 2,921 s each on 4 vCPUs (AMD EPYC).", "r²SCAN relaxation of the glass in our DFT code, 6 runs (125 atoms): 354 to 1,582 s each on 16 vCPUs (AMD EPYC, Intel Xeon).", "levels of the glass in our DFT code, once with HSE06 and twice with dielectric-dependent PBE0, 6 runs (125 atoms): 179 to 398 s each on 16 vCPUs (AMD EPYC, Intel Xeon).", "melt and quench of the insulator on the channel with PET-MAD, 10 runs (254 atoms): 858 to 1,445 s each on 16 vCPUs (AMD EPYC, Intel Xeon).", "r²SCAN relaxation of the stack in our DFT code, 10 runs (254 atoms): 155 to 271 s each on 16 vCPUs (AMD EPYC, Intel Xeon)."]}